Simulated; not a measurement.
{"material": "amorphous Al₀.₆Si₀.₄O₁.₇ on InAs", "family": "amorphous insulators on silicon, germanium and other cubic channels", "design": {"channel": "InAs", "host": "Al", "guest": "Si", "share": 0.4, "nitrogen": 0}, "what": "one periodic stack of amorphous Al₀.₆Si₀.₄O₁.₇ and InAs(001), with two interfaces", "formula": "Al40In48As40O126Si27", "method": "A stack is periodic, with two abrupt interfaces on InAs(001), and has no native oxide, interlayer, hydrogen or fixed charge. Both of the channel's faces end in In. The insulator has just enough extra anions to take the electrons of the faces' cut bonds. The insulator was melted and quenched between the faces by the learned potential PET-MAD, with every mass set to 25 u, under restraints that keep the channel whole, its back bonds free of anions, the anions apart and the film unpolarised. Then r²SCAN relaxed it for up to about eight steps at one k-point, with the channel's inner planes held, and lined up the two sides by the potentials at their atoms. The insulator's edges are medians over 6 cells of the glass alone, which PET-MAD quenched and r²SCAN relaxed. They are from PBE0 with 1/ε∞ of exact exchange, in one snapshot of PET-MAD's zero-point and 300 K vibrations. The channel's edges are HSE06's at r²SCAN's lattice, with the valence edge raised as spin–orbit coupling raises r²SCAN's. The code is our DFT code, but for the channel's lattice and spin–orbit shift and the glass's ε∞, which are VASP's.", "check_against_measurements": {"summary": "This method failed its check, against internal photoemission from one group on 12 channels and photoemission from seven groups on silicon. Between channels, a change in the insulator's conduction edge over the channel's valence edge was 0.68 eV off (root mean square), where 0.5 was allowed and predicting no change gives 0.70. A change of insulator was 0.69 eV off for electrons, against 0.64, and 0.87 for holes, against 0.92. Without silica, both were about twice as far off as predicting no change. Against internal photoemission, the conduction edges of insulators other than silica lay 0.5 eV too low on silicon, on average, and 0.5 eV too high on germanium. Barriers for holes were 0.7 eV too high on average, and Al₂O₃'s and HfO₂'s on silicon 0.9 to 2.3 eV too high. Nine of the alloy channels weren't compared, SiGe among them. The channel's gap, which the barrier for electrons subtracts, is unchecked, as are the density, the permittivity and the bonds.", "properties": {}}, "caveats": ["The potential feels no long-range field, and it sets where the ions near the interface end up, and so the interface's dipole. Melting eight pairs again in r²SCAN moved their mean barriers by up to 0.7 eV, and the standard errors leave that out.", "A stack has a gap if r²SCAN gives it over 0.3 eV at its one k-point. The others are averaged in, and the mean is unsound if they are the majority.", "By our own rule, a cell is partly crystallised if its cations' strongest Bragg peak is over half a perfect crystal's. Glassy ones have 0.15 to 0.4 of it, and some lie between.", "The hybrid's gaps of these glasses can miss those of real films by about 2 eV either way. Silica's is 9.9 eV against a measured 8.9 (Afanas'ev and Stesmans, 2000)."], "against_photoemission": "This very pair wasn't compared. In the check's Al₂O₃ on InAs, the insulator's conduction edge over the channel's valence edge is 0.26 eV above one group's measured value, and the barrier for holes is 0.80 eV above what follows from that group's gap of the insulator. This design may miss by another amount.", "this_stack": {"electron_barrier_ev": 4.335, "hole_barrier_ev": 3.57, "r2scan_gap_at_one_k_point_ev": 0.952}, "mean_of_all_stacks": {"electron_barrier_ev": 4.294, "hole_barrier_ev": 3.61, "percent_with_a_gap": 100.0}, "partly_crystallised": false, "strongest_bragg_peak_of_the_cations": 0.167, "mean_atom_of_the_channel_faces": {"bonds_to_insulator_anions": 2.312, "bonds_to_insulator_cations": 0.312, "bonds_along_the_face": 0.0, "share_with_under_four_bonds": 0.062}, "largest_force_left_ev_angstrom": 0.277, "quench_ps": 13.8, "structure_from_learned_potential": {"lattice_angstrom": [[12.219, 0.0, 0.0], [0.0, 12.219, 0.0], [0.0, 0.0, 34.605]], "sites_fractional": [["In", 0.0276, 0.9998, 0.4488], ["In", 0.2844, 0.2855, 0.4394], ["In", 0.9952, 0.5244, 0.4325], ["In", 0.246, 0.7306, 0.442], ["In", 0.5154, 0.0445, 0.4386], ["In", 0.7566, 0.253, 0.4387], ["In", 0.51, 0.4902, 0.4203], ["In", 0.6968, 0.7147, 0.433], ["As", 0.1237, 0.3787, 0.3998], ["As", 0.3732, 0.1373, 0.3935], ["As", 0.1336, 0.8731, 0.3982], ["As", 0.3698, 0.6243, 0.3909], ["As", 0.641, 0.3594, 0.3862], ["As", 0.8877, 0.1175, 0.4028], ["As", 0.6144, 0.8865, 0.3998], ["As", 0.8656, 0.6475, 0.3916], ["In", 0.0003, 0.249, 0.3544], ["In", 0.2494, 0.0002, 0.3531], ["In", 0.0083, 0.7607, 0.3518], ["In", 0.2455, 0.495, 0.3511], ["In", 0.4986, 0.2484, 0.3483], ["In", 0.7563, 0.0019, 0.3545], ["In", 0.4972, 0.7531, 0.3514], ["In", 0.7564, 0.5054, 0.3502], ["As", 0.125, 0.125, 0.309], ["As", 0.375, 0.375, 0.309], ["As", 0.125, 0.625, 0.309], ["As", 0.375, 0.875, 0.309], ["As", 0.625, 0.125, 0.309], ["As", 0.875, 0.375, 0.309], ["As", 0.625, 0.625, 0.309], ["As", 0.875, 0.875, 0.309], ["In", 0.0, 0.0, 0.2648], ["In", 0.25, 0.25, 0.2648], ["In", 0.0, 0.5, 0.2648], ["In", 0.25, 0.75, 0.2648], ["In", 0.5, 0.0, 0.2648], ["In", 0.75, 0.25, 0.2648], ["In", 0.5, 0.5, 0.2648], ["In", 0.75, 0.75, 0.2648], ["As", 0.125, 0.375, 0.2207], ["As", 0.375, 0.125, 0.2207], ["As", 0.125, 0.875, 0.2207], ["As", 0.375, 0.625, 0.2207], ["As", 0.625, 0.375, 0.2207], ["As", 0.875, 0.125, 0.2207], ["As", 0.625, 0.875, 0.2207], ["As", 0.875, 0.625, 0.2207], ["In", 0.0, 0.25, 0.1765], ["In", 0.25, 0.0, 0.1765], ["In", 0.0, 0.75, 0.1765], ["In", 0.25, 0.5, 0.1765], ["In", 0.5, 0.25, 0.1765], ["In", 0.75, 0.0, 0.1765], ["In", 0.5, 0.75, 0.1765], ["In", 0.75, 0.5, 0.1765], ["As", 0.125, 0.125, 0.1324], ["As", 0.375, 0.375, 0.1324], ["As", 0.125, 0.625, 0.1324], ["As", 0.375, 0.875, 0.1324], ["As", 0.625, 0.125, 0.1324], ["As", 0.875, 0.375, 0.1324], ["As", 0.625, 0.625, 0.1324], ["As", 0.875, 0.875, 0.1324], ["In", 0.9959, 0.0117, 0.0867], ["In", 0.2547, 0.2412, 0.0859], ["In", 0.0054, 0.494, 0.0892], ["In", 0.2491, 0.7522, 0.0888], ["In", 0.4947, 0.0078, 0.088], ["In", 0.7534, 0.2499, 0.0857], ["In", 0.4877, 0.5131, 0.0907], ["In", 0.7355, 0.7637, 0.0894], ["As", 0.1273, 0.3742, 0.042], ["As", 0.397, 0.1427, 0.0405], ["As", 0.1301, 0.8857, 0.0449], ["As", 0.3937, 0.6532, 0.0437], ["As", 0.6318, 0.4061, 0.0496], ["As", 0.8878, 0.1462, 0.0346], ["As", 0.6073, 0.8779, 0.0421], ["As", 0.8773, 0.6339, 0.0532], ["In", 0.0196, 0.2825, 0.9802], ["In", 0.2985, 0.9788, 0.0088], ["In", 0.9802, 0.7732, 0.0111], ["In", 0.273, 0.5062, 0.0125], ["In", 0.5464, 0.3674, 0.9845], ["In", 0.7641, 0.9865, 0.0084], ["In", 0.5097, 0.7576, 0.9775], ["In", 0.7253, 0.5655, 0.0076], ["Si", 0.3491, 0.296, 0.6971], ["O", 0.7069, 0.4456, 0.6529], ["O", 0.8371, 0.268, 0.6804], ["O", 0.3683, 0.2579, 0.653], ["O", 0.4593, 0.6417, 0.9309], ["O", 0.6, 0.3652, 0.7655], ["O", 0.6838, 0.1536, 0.827], ["O", 0.9054, 0.0252, 0.7067], ["O", 0.4075, 0.4622, 0.9737], ["O", 0.734, 0.9722, 0.9462], ["O", 0.7484, 0.0031, 0.5138], ["O", 0.5056, 0.5508, 0.7866], ["O", 0.6092, 0.7479, 0.8402], ["O", 0.6943, 0.6581, 0.6452], ["O", 0.03, 0.4648, 0.6661], ["O", 0.1817, 0.7872, 0.9248], ["O", 0.461, 0.1489, 0.8081], ["O", 0.3659, 0.8464, 0.9763], ["Al", 0.253, 0.521, 0.5995], ["Al", 0.2931, 0.8696, 0.9322], ["O", 0.8599, 0.2192, 0.8629], ["Si", 0.9552, 0.6901, 0.8184], ["O", 0.9917, 0.8165, 0.8246], ["Al", 0.2331, 0.1459, 0.8487], ["Al", 0.0008, 0.1983, 0.5257], ["O", 0.6281, 0.5757, 0.7111], ["O", 0.9594, 0.4389, 0.967], ["O", 0.4041, 0.7577, 0.4646], ["O", 0.5109, 0.5362, 0.648], ["O", 0.6052, 0.1659, 0.4649], ["O", 0.445, 0.0111, 0.7419], ["O", 0.8629, 0.4359, 0.4513], ["O", 0.2443, 0.1252, 0.7915], ["Al", 0.0169, 0.4951, 0.6104], ["O", 0.3778, 0.7936, 0.5375], ["O", 0.8068, 0.7858, 0.7053], ["Si", 0.0479, 0.5036, 0.8644], ["Al", 0.0416, 0.7472, 0.4939], ["O", 0.6601, 0.482, 0.9577], ["O", 0.311, 0.2701, 0.8513], ["Si", 0.4451, 0.703, 0.5041], ["Al", 0.6561, 0.6478, 0.544], ["Al", 0.4157, 0.9393, 0.5286], ["O", 0.6032, 0.9525, 0.7882], ["Al", 0.3935, 0.4385, 0.5036], ["O", 0.7679, 0.5678, 0.5159], ["O", 0.9129, 0.2989, 0.5345], ["Al", 0.0979, 0.1306, 0.788], ["O", 0.5902, 0.2761, 0.6896], ["O", 0.9341, 0.6699, 0.7725], ["Al", 0.0207, 0.1506, 0.8868], ["O", 0.3247, 0.2304, 0.57], ["Si", 0.5773, 0.0113, 0.7441], ["Al", 0.71, 0.641, 0.829], ["Si", 0.2437, 0.7641, 0.5492], ["O", 0.1492, 0.4257, 0.8673], ["O", 0.7126, 0.0126, 0.5886], ["O", 0.252, 0.6571, 0.5788], ["Si", 0.2828, 0.0565, 0.4928], ["Si", 0.2301, 0.1328, 0.9403], ["O", 0.2632, 0.5494, 0.651], ["Al", 0.5803, 0.6376, 0.7519], ["Al", 0.538, 0.8279, 0.8049], ["O", 0.0824, 0.153, 0.8383], ["O", 0.1562, 0.1867, 0.9735], ["O", 0.4089, 0.6455, 0.7123], ["O", 0.6588, 0.5929, 0.8895], ["O", 0.3284, 0.671, 0.7853], ["O", 0.9337, 0.3651, 0.6141], ["Al", 0.1592, 0.743, 0.6157], ["O", 0.8779, 0.0391, 0.825], ["Al", 0.3889, 0.2983, 0.6066], ["O", 0.1353, 0.213, 0.5329], ["O", 0.5604, 0.2297, 0.957], ["O", 0.3884, 0.8571, 0.8951], ["O", 0.4088, 0.8757, 0.8182], ["O", 0.5131, 0.3766, 0.8349], ["Si", 0.392, 0.5883, 0.8145], ["O", 0.0478, 0.6019, 0.834], ["O", 0.5099, 0.1929, 0.8851], ["O", 0.7207, 0.3695, 0.5661], ["O", 0.8166, 0.8746, 0.633], ["O", 0.5735, 0.566, 0.5695], ["Si", 0.8352, 0.9786, 0.6049], ["O", 0.3108, 0.1908, 0.4936], ["O", 0.94, 0.4266, 0.8624], ["Al", 0.6073, 0.9629, 0.9082], ["O", 0.6079, 0.8155, 0.9186], ["O", 0.661, 0.9553, 0.7137], ["O", 0.6331, 0.179, 0.5475], ["O", 0.9049, 0.5237, 0.5738], ["O", 0.1845, 0.0449, 0.4635], ["Al", 0.7024, 0.304, 0.6639], ["O", 0.2446, 0.0015, 0.949], ["O", 0.3834, 0.4199, 0.7035], ["Al", 0.5133, 0.4781, 0.5996], ["Al", 0.2873, 0.4118, 0.8598], ["O", 0.4004, 0.5813, 0.5099], ["Si", 0.1749, 0.7782, 0.7031], ["Si", 0.2562, 0.262, 0.5327], ["O", 0.9105, 0.9505, 0.5679], ["O", 0.4947, 0.3501, 0.518], ["O", 0.5336, 0.3283, 0.5977], ["O", 0.9438, 0.042, 0.9083], ["Al", 0.7997, 0.9309, 0.7209], ["Al", 0.3736, 0.1166, 0.7674], ["Si", 0.7911, 0.1119, 0.847], ["Si", 0.4021, 0.9377, 0.8588], ["Si", 0.1178, 0.2016, 0.7113], ["O", 0.8352, 0.5865, 0.9338], ["O", 0.0801, 0.6635, 0.4535], ["O", 0.9725, 0.2698, 0.9164], ["O", 0.3993, 0.9921, 0.4789], ["Al", 0.8894, 0.9676, 0.5193], ["O", 0.0284, 0.2217, 0.6754], ["O", 0.2513, 0.5771, 0.9519], ["O", 0.8472, 0.844, 0.986], ["Si", 0.8819, 0.3323, 0.8878], ["O", 0.4373, 0.6405, 0.8535], ["Al", 0.0447, 0.9825, 0.7243], ["Si", 0.6613, 0.0361, 0.547], ["O", 0.5132, 0.0331, 0.9361], ["O", 0.8412, 0.8378, 0.9083], ["Si", 0.959, 0.5538, 0.9466], ["O", 0.9651, 0.8725, 0.4876], ["Al", 0.4544, 0.2528, 0.8452], ["O", 0.843, 0.8829, 0.7665], ["Al", 0.7705, 0.7664, 0.6576], ["Al", 0.8615, 0.3779, 0.5709], ["Al", 0.5614, 0.2577, 0.7368], ["O", 0.6978, 0.3456, 0.4847], ["O", 0.0394, 0.0029, 0.7747], ["O", 0.6746, 0.7043, 0.9765], ["O", 0.1363, 0.452, 0.5891], ["O", 0.7004, 0.6893, 0.775], ["Si", 0.5833, 0.4382, 0.8028], ["O", 0.0449, 0.5686, 0.9084], ["O", 0.9605, 0.084, 0.5], ["Si", 0.8619, 0.6238, 0.5462], ["O", 0.185, 0.7592, 0.5069], ["O", 0.3173, 0.4839, 0.8187], ["O", 0.9661, 0.6707, 0.5251], ["O", 0.3904, 0.4125, 0.4524], ["O", 0.5009, 0.7637, 0.759], ["O", 0.1444, 0.6507, 0.7105], ["O", 0.143, 0.0731, 0.7075], ["Al", 0.3872, 0.5411, 0.6798], ["Al", 0.8235, 0.7385, 0.7549], ["Al", 0.5755, 0.0674, 0.82], ["O", 0.2094, 0.7919, 0.6579], ["Al", 0.127, 0.5698, 0.6714], ["O", 0.2651, 0.3842, 0.5159], ["O", 0.7438, 0.0262, 0.8816], ["Al", 0.1431, 0.6606, 0.9356], ["O", 0.2882, 0.0033, 0.5354], ["Si", 0.7261, 0.5132, 0.9183], ["Si", 0.6402, 0.5523, 0.6662], ["O", 0.6468, 0.5616, 0.4512], ["O", 0.4087, 0.2276, 0.7335], ["O", 0.6175, 0.1339, 0.7525], ["O", 0.5435, 0.9805, 0.5414], ["O", 0.7058, 0.2222, 0.6216], ["O", 0.1649, 0.1476, 0.8995], ["O", 0.0283, 0.6519, 0.969], ["Si", 0.8363, 0.968, 0.9117], ["Al", 0.9542, 0.3434, 0.6632], ["O", 0.281, 0.8126, 0.7301], ["O", 0.6876, 0.503, 0.8178], ["O", 0.5365, 0.9811, 0.8612], ["O", 0.7746, 0.7082, 0.5643], ["O", 0.0585, 0.2231, 0.7522], ["O", 0.3616, 0.4595, 0.8993], ["O", 0.3726, 0.444, 0.5945], ["O", 0.0665, 0.6349, 0.6273], ["Al", 0.9029, 0.1366, 0.6731], ["Al", 0.7472, 0.4776, 0.4767], ["Si", 0.3746, 0.5365, 0.9354], ["Al", 0.541, 0.6916, 0.8859], ["Si", 0.6511, 0.2725, 0.5848], ["Al", 0.9393, 0.9297, 0.8018], ["O", 0.0689, 0.8513, 0.7116], ["O", 0.8431, 0.667, 0.8414], ["O", 0.8885, 0.0775, 0.6288], ["O", 0.2182, 0.2826, 0.7047], ["O", 0.7736, 0.3936, 0.9037], ["Al", 0.5935, 0.2624, 0.5036], ["O", 0.5747, 0.7225, 0.511], ["Si", 0.3707, 0.7281, 0.7463], ["O", 0.1706, 0.8372, 0.5775], ["Al", 0.7495, 0.8018, 0.947], ["Si", 0.4826, 0.1603, 0.9289], ["O", 0.3159, 0.0349, 0.8611], ["O", 0.3519, 0.1845, 0.9379]]}, "structure_after_r2scan": {"lattice_angstrom": [[12.219, 0.0, 0.0], [0.0, 12.219, 0.0], [0.0, 0.0, 34.605]], "sites_fractional": [["In", 0.0161, 0.9782, 0.4497], ["In", 0.2828, 0.2725, 0.4414], ["In", 0.9911, 0.508, 0.4342], ["In", 0.2399, 0.7146, 0.4463], ["In", 0.5099, 0.0279, 0.4396], ["In", 0.7449, 0.2391, 0.4393], ["In", 0.5047, 0.4858, 0.4243], ["In", 0.7073, 0.7036, 0.4332], ["As", 0.1245, 0.3691, 0.4009], ["As", 0.3723, 0.129, 0.3945], ["As", 0.1335, 0.8611, 0.4001], ["As", 0.3675, 0.6199, 0.3933], ["As", 0.6352, 0.3571, 0.3883], ["As", 0.884, 0.1102, 0.404], ["As", 0.6171, 0.8754, 0.4012], ["As", 0.8692, 0.6342, 0.3911], ["In", 0.9964, 0.2441, 0.3552], ["In", 0.2445, 0.9946, 0.3541], ["In", 0.006, 0.7569, 0.3521], ["In", 0.243, 0.4918, 0.352], ["In", 0.495, 0.2449, 0.3492], ["In", 0.7526, 0.9984, 0.355], ["In", 0.4947, 0.7497, 0.3525], ["In", 0.7507, 0.4991, 0.3502], ["As", 0.125, 0.125, 0.309], ["As", 0.375, 0.375, 0.309], ["As", 0.125, 0.625, 0.309], ["As", 0.375, 0.875, 0.309], ["As", 0.625, 0.125, 0.309], ["As", 0.875, 0.375, 0.309], ["As", 0.625, 0.625, 0.309], ["As", 0.875, 0.875, 0.309], ["In", 0.0, 0.0, 0.2648], ["In", 0.25, 0.25, 0.2648], ["In", 0.0, 0.5, 0.2648], ["In", 0.25, 0.75, 0.2648], ["In", 0.5, 0.0, 0.2648], ["In", 0.75, 0.25, 0.2648], ["In", 0.5, 0.5, 0.2648], ["In", 0.75, 0.75, 0.2648], ["As", 0.125, 0.375, 0.2207], ["As", 0.375, 0.125, 0.2207], ["As", 0.125, 0.875, 0.2207], ["As", 0.375, 0.625, 0.2207], ["As", 0.625, 0.375, 0.2207], ["As", 0.875, 0.125, 0.2207], ["As", 0.625, 0.875, 0.2207], ["As", 0.875, 0.625, 0.2207], ["In", 0.0, 0.25, 0.1765], ["In", 0.25, 0.0, 0.1765], ["In", 0.0, 0.75, 0.1765], ["In", 0.25, 0.5, 0.1765], ["In", 0.5, 0.25, 0.1765], ["In", 0.75, 0.0, 0.1765], ["In", 0.5, 0.75, 0.1765], ["In", 0.75, 0.5, 0.1765], ["As", 0.125, 0.125, 0.1324], ["As", 0.375, 0.375, 0.1324], ["As", 0.125, 0.625, 0.1324], ["As", 0.375, 0.875, 0.1324], ["As", 0.625, 0.125, 0.1324], ["As", 0.875, 0.375, 0.1324], ["As", 0.625, 0.625, 0.1324], ["As", 0.875, 0.875, 0.1324], ["In", 0.0005, 0.0052, 0.0871], ["In", 0.2564, 0.2381, 0.0856], ["In", 0.0098, 0.4878, 0.0892], ["In", 0.2503, 0.7486, 0.0882], ["In", 0.4966, 0.0049, 0.0883], ["In", 0.7554, 0.2462, 0.0875], ["In", 0.4858, 0.5139, 0.0913], ["In", 0.7379, 0.7597, 0.0881], ["As", 0.1232, 0.3625, 0.0419], ["As", 0.3954, 0.1354, 0.0403], ["As", 0.1248, 0.8741, 0.0439], ["As", 0.3945, 0.6492, 0.0421], ["As", 0.6198, 0.3877, 0.0537], ["As", 0.8888, 0.1404, 0.039], ["As", 0.6005, 0.8684, 0.0436], ["As", 0.8715, 0.6164, 0.0539], ["In", 0.0077, 0.2589, 0.9825], ["In", 0.2998, 0.9642, 0.0104], ["In", 0.974, 0.7548, 0.0113], ["In", 0.2671, 0.4988, 0.0154], ["In", 0.5307, 0.3446, 0.9894], ["In", 0.7598, 0.9842, 0.0148], ["In", 0.5002, 0.7423, 0.9696], ["In", 0.715, 0.5394, 0.0111], ["Si", 0.3383, 0.2537, 0.6995], ["O", 0.6926, 0.3974, 0.6571], ["O", 0.8286, 0.2248, 0.6816], ["O", 0.3606, 0.221, 0.6551], ["O", 0.4427, 0.6035, 0.9265], ["O", 0.5909, 0.3131, 0.7668], ["O", 0.6693, 0.1152, 0.8321], ["O", 0.8901, 0.9834, 0.7074], ["O", 0.3918, 0.4381, 0.975], ["O", 0.763, 0.0058, 0.9563], ["O", 0.7364, 0.9757, 0.5137], ["O", 0.4848, 0.4989, 0.7832], ["O", 0.5833, 0.6899, 0.8435], ["O", 0.6855, 0.6113, 0.6474], ["O", 0.021, 0.4223, 0.6686], ["O", 0.1661, 0.7634, 0.9272], ["O", 0.4439, 0.1093, 0.8111], ["O", 0.3524, 0.8211, 0.9796], ["Al", 0.2421, 0.4877, 0.6013], ["Al", 0.2765, 0.8463, 0.9356], ["O", 0.8504, 0.1803, 0.8653], ["Si", 0.9335, 0.6499, 0.8185], ["O", 0.9731, 0.7748, 0.8242], ["Al", 0.2201, 0.1066, 0.8508], ["Al", 0.9889, 0.1731, 0.5257], ["O", 0.6205, 0.5316, 0.7136], ["O", 0.9477, 0.4151, 0.9701], ["O", 0.3954, 0.7402, 0.4727], ["O", 0.5006, 0.4921, 0.651], ["O", 0.5979, 0.1511, 0.466], ["O", 0.4263, 0.9651, 0.7454], ["O", 0.8603, 0.4253, 0.4559], ["O", 0.2297, 0.082, 0.7935], ["Al", 0.0056, 0.4573, 0.6124], ["O", 0.3637, 0.7693, 0.544], ["O", 0.7883, 0.7458, 0.7051], ["Si", 0.0284, 0.4665, 0.8656], ["Al", 0.0307, 0.7239, 0.4967], ["O", 0.6538, 0.4469, 0.9628], ["O", 0.2973, 0.2297, 0.8539], ["Si", 0.4349, 0.6798, 0.5115], ["Al", 0.647, 0.6193, 0.5503], ["Al", 0.402, 0.911, 0.5267], ["O", 0.5847, 0.8996, 0.7912], ["Al", 0.387, 0.4168, 0.5072], ["O", 0.7554, 0.5432, 0.5209], ["O", 0.8972, 0.2681, 0.5363], ["Al", 0.0836, 0.0904, 0.7899], ["O", 0.5902, 0.2089, 0.6936], ["O", 0.9073, 0.6259, 0.7731], ["Al", 0.0131, 0.1219, 0.8884], ["O", 0.3073, 0.2011, 0.572], ["Si", 0.5581, 0.9579, 0.7476], ["Al", 0.6934, 0.6005, 0.8262], ["Si", 0.2299, 0.7377, 0.5539], ["O", 0.1278, 0.3857, 0.8671], ["O", 0.6961, 0.9775, 0.5884], ["O", 0.2375, 0.6265, 0.5826], ["Si", 0.2726, 0.0356, 0.4926], ["Si", 0.2184, 0.1104, 0.9428], ["O", 0.2527, 0.5117, 0.6536], ["Al", 0.5558, 0.5966, 0.7507], ["Al", 0.516, 0.7794, 0.8096], ["O", 0.0707, 0.116, 0.8398], ["O", 0.1444, 0.1644, 0.9759], ["O", 0.4059, 0.6044, 0.7137], ["O", 0.6348, 0.5309, 0.8911], ["O", 0.301, 0.6127, 0.7815], ["O", 0.9192, 0.3309, 0.6161], ["Al", 0.1427, 0.706, 0.6189], ["O", 0.8569, 0.9955, 0.8275], ["Al", 0.3759, 0.2636, 0.6084], ["O", 0.1223, 0.1937, 0.5325], ["O", 0.5474, 0.2076, 0.9617], ["O", 0.3827, 0.8314, 0.9024], ["O", 0.3919, 0.8289, 0.8254], ["O", 0.4968, 0.3386, 0.8349], ["Si", 0.3656, 0.5261, 0.8086], ["O", 0.0257, 0.5622, 0.8343], ["O", 0.4985, 0.1703, 0.8889], ["O", 0.7067, 0.3384, 0.5698], ["O", 0.7955, 0.8382, 0.6337], ["O", 0.5652, 0.5342, 0.5749], ["Si", 0.8175, 0.9406, 0.6048], ["O", 0.3023, 0.1692, 0.4953], ["O", 0.9179, 0.3933, 0.8658], ["Al", 0.5965, 0.9508, 0.9088], ["O", 0.6166, 0.8258, 0.9337], ["O", 0.6423, 0.9126, 0.7157], ["O", 0.6229, 0.15, 0.548], ["O", 0.8973, 0.4911, 0.5756], ["O", 0.1717, 0.0285, 0.4646], ["Al", 0.6925, 0.2555, 0.6661], ["O", 0.2336, 0.9794, 0.9523], ["O", 0.3701, 0.3786, 0.707], ["Al", 0.503, 0.4402, 0.6014], ["Al", 0.2655, 0.3694, 0.86], ["O", 0.3898, 0.5582, 0.5161], ["Si", 0.1564, 0.7368, 0.7064], ["Si", 0.2449, 0.2382, 0.5339], ["O", 0.893, 0.9111, 0.5681], ["O", 0.4867, 0.3271, 0.5223], ["O", 0.5212, 0.2908, 0.6006], ["O", 0.946, 0.011, 0.9088], ["Al", 0.7828, 0.89, 0.7208], ["Al", 0.3584, 0.0753, 0.7702], ["Si", 0.7779, 0.0729, 0.8511], ["Si", 0.3921, 0.9032, 0.8636], ["Si", 0.1056, 0.157, 0.7123], ["O", 0.8202, 0.5489, 0.932], ["O", 0.0749, 0.6461, 0.4561], ["O", 0.962, 0.2386, 0.9187], ["O", 0.3884, 0.9726, 0.4779], ["Al", 0.877, 0.9395, 0.5198], ["O", 0.0191, 0.1794, 0.6758], ["O", 0.2358, 0.5536, 0.9525], ["O", 0.8239, 0.8231, 0.9982], ["Si", 0.867, 0.2936, 0.8907], ["O", 0.4053, 0.5786, 0.8484], ["Al", 0.027, 0.9406, 0.7266], ["Si", 0.6478, 0.0067, 0.5465], ["O", 0.5041, 0.0135, 0.9393], ["O", 0.8354, 0.8229, 0.9223], ["Si", 0.9439, 0.5255, 0.9468], ["O", 0.9529, 0.8467, 0.4883], ["Al", 0.4402, 0.2148, 0.8473], ["O", 0.8243, 0.8431, 0.7667], ["Al", 0.7573, 0.7247, 0.6568], ["Al", 0.8476, 0.3475, 0.5727], ["Al", 0.5515, 0.2035, 0.7399], ["O", 0.6881, 0.3322, 0.4861], ["O", 0.0203, 0.9648, 0.7767], ["O", 0.6599, 0.6721, 0.9792], ["O", 0.1264, 0.4169, 0.5918], ["O", 0.6756, 0.6539, 0.7754], ["Si", 0.568, 0.3934, 0.8016], ["O", 0.0326, 0.5354, 0.9089], ["O", 0.9494, 0.0564, 0.502], ["Si", 0.8526, 0.5953, 0.5501], ["O", 0.1726, 0.7358, 0.5117], ["O", 0.2927, 0.4217, 0.8145], ["O", 0.953, 0.6463, 0.5276], ["O", 0.3882, 0.3994, 0.4559], ["O", 0.4759, 0.7197, 0.7637], ["O", 0.1316, 0.6081, 0.7136], ["O", 0.1271, 0.0275, 0.7089], ["Al", 0.3769, 0.4977, 0.6815], ["Al", 0.801, 0.6995, 0.7548], ["Al", 0.5657, 0.0312, 0.8171], ["O", 0.1896, 0.754, 0.6615], ["Al", 0.1156, 0.5289, 0.6738], ["O", 0.2582, 0.3616, 0.5184], ["O", 0.7338, 0.9936, 0.8882], ["Al", 0.1262, 0.6352, 0.9353], ["O", 0.2759, 0.9763, 0.5344], ["Si", 0.7126, 0.4688, 0.9214], ["Si", 0.6299, 0.5071, 0.6688], ["O", 0.6459, 0.555, 0.4537], ["O", 0.3989, 0.1826, 0.7352], ["O", 0.5972, 0.0795, 0.7617], ["O", 0.5292, 0.9537, 0.5402], ["O", 0.6934, 0.1815, 0.6224], ["O", 0.1559, 0.1215, 0.9015], ["O", 0.009, 0.6296, 0.9677], ["Si", 0.834, 0.9542, 0.9213], ["Al", 0.9443, 0.3021, 0.6645], ["O", 0.2658, 0.7711, 0.7318], ["O", 0.669, 0.4639, 0.8162], ["O", 0.5244, 0.9509, 0.8626], ["O", 0.7672, 0.6745, 0.5721], ["O", 0.046, 0.1801, 0.753], ["O", 0.3352, 0.4235, 0.9001], ["O", 0.3618, 0.4103, 0.5972], ["O", 0.0527, 0.5961, 0.6307], ["Al", 0.8934, 0.0942, 0.6734], ["Al", 0.7406, 0.4637, 0.4785], ["Si", 0.3534, 0.503, 0.9354], ["Al", 0.5127, 0.602, 0.8794], ["Si", 0.639, 0.2375, 0.5867], ["Al", 0.9195, 0.8899, 0.803], ["O", 0.0502, 0.8071, 0.7169], ["O", 0.8212, 0.6316, 0.8424], ["O", 0.8741, 0.0367, 0.6293], ["O", 0.2085, 0.2355, 0.7068], ["O", 0.7578, 0.3468, 0.9086], ["Al", 0.5875, 0.2445, 0.5054], ["O", 0.5622, 0.6997, 0.5209], ["Si", 0.3521, 0.6833, 0.747], ["O", 0.154, 0.8059, 0.5829], ["Al", 0.7404, 0.7801, 0.9576], ["Si", 0.4711, 0.1399, 0.9327], ["O", 0.3019, 0.9972, 0.8647], ["O", 0.3403, 0.162, 0.9418]]}, "definitions": "The barrier for holes is the channel's valence edge less the insulator's, and that for electrons is the insulator's conduction edge less the channel's. By our own rule, the glass's valence edge passes over one filled level for every 20 anions, which in oxides usually puts it 0.2 to 0.7 eV under the highest, and with nitrogen can put it further. Its conduction edge passes over up to as many empty levels that are spread over fewer than ten atoms.", "run_times": ["r²SCAN and HSE06 on the channel's crystal in our DFT code (8 atoms): 52 s on 16 vCPUs (AMD EPYC).", "melt, quench and vibrations of the glass with PET-MAD, 6 runs (116 atoms): 2,317 to 2,415 s each on 4 vCPUs (AMD EPYC).", "r²SCAN relaxation of the glass in our DFT code, 6 runs (116 atoms): 118 to 211 s each on 16 vCPUs (AMD EPYC, Intel Xeon).", "levels of the glass in our DFT code, once with HSE06 and twice with dielectric-dependent PBE0, 6 runs (116 atoms): 167 to 314 s each on 16 vCPUs (AMD EPYC, Intel Xeon).", "melt and quench of the insulator on the channel with PET-MAD, 10 runs (281 atoms): 688 to 1,924 s each on 16 vCPUs (AMD EPYC, Intel Xeon).", "r²SCAN relaxation of the stack in our DFT code, 10 runs (281 atoms): 250 to 526 s each on 16 vCPUs (AMD EPYC, Intel Xeon)."]}